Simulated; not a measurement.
{"formula": "PuHCl6", "space_group": "C2/c", "property": "effective masses", "method": {"name": "r²SCAN+rVV10 without spin–orbit coupling or phonons, as the bare bands' conductivity masses, averaged over each edge's carriers at 300 K", "program": "The DFT code and BoltzTraP2 26.3.1"}, "notes": ["A carrier's mass is the harmonic mean over directions.", "The distance to the next band is the least at one k-point, among the states within 0.1 eV of the edge.", "A density-of-states mass is that of one band with both spins which would hold as many carriers.", "The moments are held in their order, which a real crystal may have lost at 300 K. Another order, even of nearly the same energy, can halve or double a heavy mass.", "Values are capped at 50 mₑ. A heavier mass is only rough, and the interpolation's noise can make it far too light.", "In reality an actinide's 5f bands are much changed by spin–orbit coupling and by correlation, which are left out, so the figures for any edge that is made of them are only a rough guide.", "Coordinates of k are in the reciprocal axes of the conventional cell.", "The remaining notes are on the crystal's structure and ground state.", "A partly filled 5f shell has several states in r²SCAN, and a calculation can end in one that is up to 0.1 eV per atom above the lowest, with another gap and another ranking of the magnetic orders.", "r²SCAN puts the filled 5f levels of plutonium too high and the empty ones too low, so the real gap may be much wider than r²SCAN's, as it was by 1.5 to 2 eV in our tests of three dioxides.", "r²SCAN+rVV10 can choose the wrong magnetic order, or give one to a crystal that really has none."], "caution": "Some of these results are doubtful; see the notes after them.", "values": {"electron_mass_mₑ": "over 50", "electron_masses_by_direction_mₑ": {"at 2° from [10−1]": "over 50", "along [101]": "over 50", "along b": "over 50"}, "electron_density_of_states_mass_mₑ": 21, "effective_density_of_conduction_states_at_300_K_per_cm3": 2.5e+21, "conduction_bottom_at": "zone-boundary point k = (1, 0, 0)", "distance_to_the_next_conduction_band_of_its_spin_eV": 0.0, "distance_to_the_conduction_bottom_of_the_other_spin_eV": 0.7, "hole_mass_mₑ": 10, "hole_masses_by_direction_mₑ": {"at 6° from [10−1]": 4.4, "along b": 22, "at 6° from [101]": 42}, "hole_density_of_states_mass_mₑ": 8.2, "effective_density_of_valence_states_at_300_K_per_cm3": 5.9e+20, "valence_top_at": "Γ", "distance_to_the_next_valence_band_of_its_spin_eV": 0.0, "distance_to_the_valence_top_of_the_other_spin_eV": 0.2}, "structure": {"cell": {"a": 10.114, "b": 8.893, "c": 10.029, "beta": 95.36}, "sites": [["Pu", "4c", 0.25, 0.25, 0], ["H", "4e", 0, 0.7075, 0.25], ["Cl", "8f", 0.0361, 0.3233, 0.08], ["Cl", "8f", 0.1533, 0.2939, 0.7478], ["Cl", "8f", 0.1761, 0.0129, 0.4888]], "relaxed_in": "r²SCAN+rVV10", "starting_structure": "a calculated one from the Alexandria database"}, "ground_state": {"method": "r²SCAN+rVV10", "program": "dft", "energy_above_hull_meV_per_atom": 112, "magnetic_order": "ferromagnetic", "kind_of_order_is_decided_in_this_method": false}, "notes_on_the_results": {"notes": ["The conduction band comes within 0.02 eV of its bottom at Γ too.", "Electrons, whose edge lies at the zone-boundary point k = (1, 0, 0): 170 mₑ at 2° from [10−1], 860 along [101] and 1800 along b, with a harmonic mean of 400. Their band comes within 0.02 eV of that edge at Γ, where the gap counts as direct. Their density-of-states mass, that of one band with both spins which would hold as many carriers as all their valleys do, is 21.3 mₑ. At the edge's own wavevector, the next band of its spin lies 0.02 eV higher. Among the states within 0.1 eV of the edge, that vertical distance falls to zero. The other spin's edge lies about 0.70 eV higher.", "HSE06 puts the valence top at zone-boundary point k = (1, 0, 0), so the holes' masses may differ from these.", "The gap of these bands, 1.11 eV, is well under HSE06's, 2.06, so their edges may be other states than the real ones, or have other shapes.", "The remaining notes are on the crystal's structure and ground state.", "The crystal's relaxation moved far from the starting structure.", "The ground state's moments on plutonium are the spins alone, without the orbital moments that spin–orbit coupling brings. The real moments on plutonium, and their order, may be quite different, or they may vanish.", "The magnetic order is undecided, since the lowest states are too close to rank with confidence."], "on_the_method": {"known_error": "We have no test on magnets or on bands as narrow as its electrons' and holes', whose masses depend strongly on the functional, and whose real carriers often hop as small polarons."}}, "run_times": {"this_property": ["r²SCAN+rVV10 single point with band energies, 6 runs (16 atoms, 96 k-points, spin-polarised): from 93 s (bands at 34 k-points) to 3.4 min (bands at 320 k-points) on 16 vCPUs (Intel Xeon), summing to 15 min.", "BoltzTraP2, band interpolation and Boltzmann transport (16 atoms, 20 bands, 370 irreducible k-points): 7 s on 4 vCPUs (AMD EPYC).", "Together these used 3.9 vCPU-hours."]}}